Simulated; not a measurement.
{"formula": "AgInSnS4", "space_group": "Imma", "property": "electronic permittivity and Born charges", "method": {"name": "HSE06 perturbation theory, with the ions held, on the structure from r²SCAN", "program": "dft", "known_error": "In our tests of HSE06 on 19 crystals without moments, the electronic permittivity was typically 2% from the measured one, and at worst 35% too low."}, "notes": ["The indices and the reflectance, at normal incidence, hold well below the gap and above the vibrations, and the polarisability is by Clausius and Mossotti's relation. A single permittivity is a mean over directions, and the single index and the reflectance follow from the mean electronic permittivity. The principal indices are listed lowest first, and the birefringence is their spread.", "Tensors have x along a and y in the plane of a and b, and a Born tensor is that of the atom at its site's listed position, with a row for each direction of the field. An element's sites are numbered in the structure's order.", "The structure's stability wasn't tested in HSE06.", "The values leave out spin–orbit coupling.", "The remaining notes are on the crystal's structure and ground state.", "r²SCAN puts Cu's and Ag's filled d levels too high, so such a compound's gap is typically 0.6 to 1.1 eV too narrow, and can close."], "caution": "Some of these results are doubtful; see the notes after them.", "structure": {"cell": {"a": 7.65, "b": 7.657, "c": 10.825}, "sites": [["Ag", "4e", 0, 0.25, 0.6177], ["In", "4a", 0, 0, 0], ["Sn", "4c", 0.25, 0.25, 0.25], ["S", "8h", 0, 0.0186, 0.2457], ["S", "8i", 0.2324, 0.25, 0.014]], "relaxed_in": "r²SCAN", "starting_structure": "a calculated one from the Materials Project"}, "values": {"electronic_permittivity": 6.78, "refractive_index": 2.6, "principal_refractive_indices": [2.575, 2.608, 2.631], "birefringence": 0.056, "reflectance_below_the_gap": 0.198, "electronic_polarisability_Å3_per_formula_unit": 24.9, "electronic_permittivity_tensor": [[6.92, 0, 0], [0, 6.63, 0], [0, 0, 6.8]], "born_charges_e": [{"site": "Ag", "mean": 1.02, "tensor": [[0.94, 0, 0], [0, 1.1, 0], [0, 0, 1.02]]}, {"site": "In", "mean": 3.41, "tensor": [[2.92, 0, 0], [0, 3.87, 1.1], [0, 1.25, 3.44]]}, {"site": "Sn", "mean": 4.07, "tensor": [[5.19, 0, 0.9], [0, 3.09, 0], [0.78, 0, 3.92]]}, {"site": "S1", "mean": -2.19, "tensor": [[-2.54, 0, 0], [0, -2.03, -0.2], [0, -0.1, -2.0]]}, {"site": "S2", "mean": -2.06, "tensor": [[-1.99, 0, -0.13], [0, -2.0, 0], [-0.24, 0, -2.19]]}]}, "ground_state": {"method": "r²SCAN", "program": "dft", "energy_above_hull_meV_per_atom": 0, "magnetic_order": "none"}, "notes_on_the_results": {"notes": ["The DFT code puts the error of ε∞ from its k-points at 0.11, or 1.6% of its mean, which is within the 5% that we allow.", "Where the gap without exact exchange is narrow or closed, as it is here, HSE06's electronic permittivity can be far off."]}, "run_times": {"this_property": ["HSE06 single point (14 atoms, 3×3×3 k-mesh): 18 s on 16 vCPUs (AMD EPYC).", "HSE06 DFPT permittivity and Born charges with their ground state (14 atoms, 3×3×3 k-mesh, 6×6×6 k-mesh for the field's response in a reduced basis, 2×2×2 k-mesh for the exact exchange in that response): 18 min on 32 vCPUs (AMD EPYC).", "Together these used 9.5 vCPU-hours."]}}